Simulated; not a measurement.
{"formula": "Pt7Ag5", "space_group": "Pmm2", "property": "Bader charges", "method": {"name": "r²SCAN, with Bader's analysis of the density", "program": "our DFT code", "known_error": "In our tests on over 100 crystals, our DFT code's and VASP's mean charges of an element differed by 0.01 e in the median, and by about 0.3 e at most, in perchlorates, where our DFT code's match a calculation with all the electrons."}, "notes": ["Sites are numbered by element in the order of the structure's list, and are given only where an element's atoms differ by 0.05 e or more.", "A Bader charge is not an oxidation state: in a salt it's usually smaller, and in an alloy it also counts how the atoms share the space.", "Our own script averages the atoms' charges, and gives any maximum of the density on a bond between two like atoms of a non-metal or metalloid to those atoms.", "Electrons between the atoms, as in an electride, count as an atom's unless the density has a maximum there.", "The values leave out spin–orbit coupling."], "values": {"mean_charges_e": {"Pt": -0.15, "Ag": 0.21}, "charges_of_unlike_sites_e": {"Pt1": -0.23, "Pt2": -0.13, "Pt3": -0.23, "Pt4": -0.12, "Pt5": -0.1, "Ag1": 0.23, "Ag2": 0.18, "Ag3": 0.23}, "mean_basin_volumes_Å3": {"Pt": 16.7, "Ag": 14.9}}, "structure": {"cell": {"a": 2.782, "b": 8.479, "c": 8.116}, "sites": [["Pt", "1a", 0, 0, 0], ["Pt", "1a", 0, 0, 0.4737], ["Pt", "1d", 0.5, 0.5, 0.7114], ["Pt", "2g", 0, 0.3301, 0.4778], ["Pt", "2h", 0.5, 0.1712, 0.2346], ["Ag", "1d", 0.5, 0.5, 0.2273], ["Ag", "2g", 0, 0.3353, 0.9732], ["Ag", "2h", 0.5, 0.1606, 0.7329]], "relaxed_in": "r²SCAN", "starting_structure": "a calculated one from the Alexandria database"}, "ground_state": {"method": "r²SCAN", "program": "our DFT code", "energy_above_hull_meV_per_atom": 38, "magnetic_order": "none"}, "run_times": {"this_property": ["Our DFT code, r²SCAN single point with Bader charges (12 atoms, 450 k-points): 1.9 min on 4 vCPUs (Intel Xeon)."]}}